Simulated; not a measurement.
{"material": "amorphous Ge₃₅Ga₇Se₅₈", "nominal_atomic_percent": {"Ga": 7.0, "Ge": 35.0, "Se": 58.0}, "how_its_cells_were_made": "A learned potential (a NEP) cooled 6 melts of about 100 atoms (starting temperature 1200 K) at 0.7 K/ps, under 0.3 GPa, and another, PET-MAD, annealed them. VASP, in r²SCAN+rVV10 without spin, then relaxed each glass's atoms and volume at 0 K. The melts were cooled under a load, which was chosen to bring six trial glasses near their measured densities. So fast a quench leaves more disorder than a real glass has, and the composition may really crystallise or unmix.", "cells": 6, "density": {"method": "The volume that VASP's r²SCAN+rVV10 gave after the learned potential's quench.", "known_error": "It was about 4% under the measured density in 32 chalcogenide glasses and films.", "g_per_cm3": 4.54}, "thermal_conductivity": {"method": "Calculated by the harmonic theory of Allen and Feldman, in r²SCAN+rVV10 without spin, by our plane-wave PAW DFT code. That relaxed each cell's atoms again at its volume, to 0.003 eV/Å, and found its force constants by perturbation theory, at 420 eV and Γ. They were interpolated to 4×4×4 wavevectors, with the long-ranged forces of the Born charges. A mode's diffusivity sums its couplings to the others by the heat flux, and we gave that sum's delta function a Gaussian's standard deviation of 0.42 to 0.43 meV, which is four spacings of the lower half of the modes. The modes have Bose–Einstein statistics, and the structure is frozen at every temperature. Anharmonicity, the long free paths of sound waves, any electrons' heat and a film's interfaces are left out.", "known_error": "It usually reads low, and it failed its check on changes. For about 35 chalcogenide glasses and films at room temperature, it gave a median of about 0.75 of the measured value, and 0.6 to 1.15 for eight in ten. Most bulk selenides read about 0.7, as did Ge₂Sb₂Te₅, the best-measured film, while one laboratory's films and two Te-rich glasses mostly read high. It followed the changes among bulk Ge–Ga–Se glasses, but among like tellurides it did worse than assuming none. Other temperatures are unchecked, and many such glasses soften or crystallise below 600 K.", "numerical_tests": "In tests on about ten chalcogenide cells, another k-point moved the value at 300 K by up to 4%, and the recommended 500 eV by about 1% at most. Leaving out the Born charges' forces lowered it by 2 to 6%. VASP's force constants, with our own sum, gave 7% more in one cell. Twice the atoms moved GeSe₂'s by −1 ± 3%.", "at_300_k_w_per_m_k": 0.185, "its_standard_error_over_the_cells": 0.004, "by_cell_at_300_k_w_per_m_k": {"1": 0.184, "2": 0.192, "3": 0.188, "4": 0.184, "5": 0.196, "6": 0.165}, "thermal_diffusivity_at_300_k_mm2_per_s": 0.131, "by_temperature_w_per_m_k": {"100 K": 0.161, "150 K": 0.174, "200 K": 0.18, "250 K": 0.183, "300 K": 0.185, "400 K": 0.186, "500 K": 0.187, "600 K": 0.188}}, "minimum_thermal_conductivity": {"method": "Cahill and Pohl's formula, for comparison, with the speeds of sound from Voigt's averages of VASP's r²SCAN+rVV10 elastic constants. For those a learned potential proposed how the ions follow a strain.", "known_error": "It reads high. For about 35 chalcogenides, the value at 300 K was a median 1.3 times the measured one, and 1.1 to 2.1 for eight in ten. Such cells' Young's moduli average about 14% under the measured ones, so the speeds are probably a little low.", "longitudinal_and_transverse_speeds_km_per_s": [2.61, 1.45], "at_300_k_w_per_m_k": 0.33, "at_high_temperature_w_per_m_k": 0.33}, "thermodynamics": {"method": "Our harmonic sums over the same r²SCAN+rVV10 modes of our DFT code, at constant volume.", "known_error": "They weren't checked against measurements. They leave out anharmonicity, expansion, the glass transition and the configurational entropy.", "heat_capacity_j_per_g_k": {"100 K": 0.224, "150 K": 0.27, "200 K": 0.292, "250 K": 0.304, "300 K": 0.311, "400 K": 0.318, "500 K": 0.321, "600 K": 0.323}, "vibrational_entropy_at_300_k_j_per_k_and_mole_of_atoms": 39.5, "zero_point_energy_mev_per_atom": 27.4}, "vibrations": {"method": "Our sums over the same harmonic r²SCAN+rVV10 modes and Allen–Feldman diffusivities of our DFT code, with the cells pooled. A participation ratio is 1 where all atoms share a mode's energy equally.", "known_error": "They weren't checked against measurements. In four cells of various glasses, VASP's wavenumbers agreed within about 5 cm⁻¹ (root mean square). So small a cell describes the lowest band poorly, and overstates a localised mode's participation ratio.", "columns": ["per cent of the modes", "their mean diffusivity in mm²/s", "per cent of the conductivity at 300 K", "their mean participation ratio at Γ", "per cent of the infrared intensity at Γ, by the Born charges of every cell"], "by_wavenumber_per_cm": {"0 to 20": [1.3, 0.676, 7.1, 0.39, 0.0], "20 to 40": [6.3, 0.347, 17.5, 0.44, 1.2], "40 to 60": [9.5, 0.25, 19.1, 0.47, 2.1], "60 to 80": [11.2, 0.196, 17.5, 0.48, 3.4], "80 to 100": [10.9, 0.156, 13.4, 0.48, 4.5], "100 to 120": [8.2, 0.12, 7.8, 0.43, 4.2], "120 to 140": [5.8, 0.078, 3.5, 0.33, 4.0], "140 to 160": [3.9, 0.041, 1.3, 0.17, 5.6], "160 to 180": [4.6, 0.039, 1.4, 0.17, 8.2], "180 to 200": [7.1, 0.047, 2.5, 0.23, 10.6], "200 to 220": [6.6, 0.044, 2.2, 0.21, 11.8], "220 to 240": [5.2, 0.04, 1.5, 0.17, 11.7], "240 to 260": [5.6, 0.051, 2.1, 0.18, 13.2], "260 to 280": [5.5, 0.044, 1.7, 0.18, 9.8], "280 to 300": [4.9, 0.03, 1.0, 0.13, 5.9], "300 to 320": [3.0, 0.016, 0.3, 0.09, 3.6], "320 to 340": [0.3, 0.003, 0.0, 0.05, 0.4]}}, "dielectric_response": {"method": "Perturbation theory in r²SCAN+rVV10 by our DFT code, on one shifted k-point, with the ions' part from the harmonic modes at Γ. One soft mode can dominate that part in a cell, so these are medians over every cell.", "known_error": "These weren't checked against measurements, and defect levels in a quenched cell's gap can inflate them. In 99 chalcogenide cells the electronic constant was a median 6% above that of a method in VASP, and the static one 9%. In cells 2, 3, 4 and 5, the program warned that the k-points may be too few for this response.", "electronic_dielectric_constant": 8.22, "static_dielectric_constant": 14.6, "mean_born_charges_e": {"Ga": 2.46, "Ge": 2.29, "Se": -1.68}}, "run_times": ["r²SCAN+rVV10 relaxation, perturbation theory with a field and Allen–Feldman sums in our DFT code, 6 runs (96 to 101 atoms): 2,843 to 3,366 s each on 16 vCPUs (AMD EPYC)."]}